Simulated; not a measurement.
{"formula": "Pt6CuSb", "space_group": "P4/mmm", "property": "orbital make-up of the electronic states", "method": {"name": "r²SCAN, with Löwdin's projections of the states", "program": "our DFT code", "known_error": "In our tests on 61 crystals, our DFT code and VASP agreed within 0.05 eV on a centre and 1 point on a share nine times in ten, but another choice of orbitals often changes a share by 10 to 60% of itself, and typically moves a centre by 0.1 eV, or by 0.3 for an early metal's d and 0.7 for a metal's p."}, "notes": ["Our DFT code projects the states on free atoms' orbitals, made orthogonal by Löwdin's method, and our own script averages over energy, so counts and shares are approximate.", "A shell's centre is the mean energy of the middle 80% of its filled states, over all its element's atoms, and its marks are the means around their 10% and 90% points. Its count includes its share of the bonds, so a formally empty shell has one too.", "Energies are from the Fermi level, and states are counted down to −12 eV, or −17 for Sb 5s and Sb 5p. A shell may have gaps between its marks, so its centre is a mean and needn't be a level. Weight in a distant band can pull a mark far out, and the centre too.", "Densities of states are of both spins, and are converged to about 5%, except beside narrow peaks and in dips. Those at the Fermi level are averaged over about 0.1 eV, so beside a steep edge they take in its tail.", "The rest of the states lies in shells that aren't named, such as most elements' outer s, or in no orbital, as between the atoms. Most metals' empty p shells aren't projected on, so their neighbours' counts and shares take in part of that weight.", "These states are calculated without spin–orbit coupling, which would split Pt 5d and Sb 5p."], "values": {"filled_shells": {"Pt 5d": {"electrons_per_atom": 9.0, "centre_eV": -3.37, "lower_mark_eV": -5.9, "upper_mark_eV": -0.9}, "Cu 3d": {"electrons_per_atom": 9.8, "centre_eV": -1.92, "lower_mark_eV": -3.7, "upper_mark_eV": -0.7}, "Sb 5s": {"electrons_per_atom": 1.7, "centre_eV": -9.84, "lower_mark_eV": -12.4, "upper_mark_eV": -1.1}, "Sb 5p": {"electrons_per_atom": 3.0, "centre_eV": -5.73, "lower_mark_eV": -8.0, "upper_mark_eV": -1.9}}, "states_at_the_fermi_level_per_eV_per_atom": 0.77, "mean_states_per_eV_per_atom_in_ranges_from_the_fermi_level": {"−1.5 to 0 eV": 1.24, "−0.3 to 0 eV": 0.84, "0 to 0.3 eV": 0.6, "0 to 1.5 eV": 0.42}, "shares_at_the_fermi_level_percent": {"Pt 5d": 84, "Cu 3d": 5, "Sb 5p": 2, "the rest": 9}, "states_at_the_fermi_level_per_eV_per_atom_of_its_element": {"Pt 5d": 0.86, "Cu 3d": 0.29, "Sb 5s": 0.023, "Sb 5p": 0.094}}, "structure": {"cell": {"a": 3.942, "c": 7.978}, "sites": [["Pt", "1a", 0, 0, 0], ["Pt", "1b", 0, 0, 0.5], ["Pt", "4i", 0, 0.5, 0.2373], ["Cu", "1c", 0.5, 0.5, 0], ["Sb", "1d", 0.5, 0.5, 0.5]], "relaxed_in": "r²SCAN", "starting_structure": "a calculated one from the Alexandria database"}, "ground_state": {"method": "r²SCAN", "program": "our DFT code", "energy_above_hull_meV_per_atom": 41, "magnetic_order": "none"}, "notes_on_the_results": {"notes": ["Within 1.5 eV of the Fermi level the density of states, per eV and atom and averaged over about 0.1 eV, is highest (1.90) at −0.95 eV. Within 1.5 eV of the Fermi level it is lowest (0.21) at +0.70 eV."]}, "run_times": {"this_property": ["Our DFT code, r²SCAN single point with density of states (8 atoms, 405 k-points, 2,601-point k-mesh for the density of states): 9 s on 16 vCPUs (AMD EPYC)."]}}